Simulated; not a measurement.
{"title": "The residual resistivity of Al3Hf (D022) with vacancies on sites of Al, 6.2 for each 100 of all its sites, which is 8% of its Al sites", "composition, at.%": {"Hf": 26.7, "Al": 73.3}, "the perfect crystal": "Al3Hf (D022), I4/mmm (139)", "series": ["The residual resistivity of Al3Hf (D022) with vacancies on sites of Al", "The residual resistivity of Al3Hf (D022) with defects, about 6 for each 100 of all the crystal's sites", "The residual resistivity of aluminides with vacancies on sites of Al, about 6 for each 100 of all the crystal's sites"], "method": "The Kubo–Greenwood formula, summed by our own script on the levels and velocities of plane-wave PAW DFT in VASP 6.6.1, in r²SCAN, PBEsol and LDA, all on structures that PBEsol relaxed at 400 eV on 2×2×2 k-points. Each method has one self-consistent run on each cell, on 8 other inequivalent k-points, at 400 eV, with a Gaussian smearing of 0.1 eV and the PBE PAW datasets Al and Hf_pv. The runs have no spin, and no moments were tried. A periodic cell conducts perfectly by itself, so each one's conductivity, as a mean over directions, was summed with an added scattering rate η of 0.1 to 0.5 eV (a Lorentzian's half width), and fitted to 1/(ρ + aη) + cη. The result is the cells' mean ρ, and the extrapolation is our own. The atoms are at rest, so it leaves out phonons, as well as grain boundaries, surfaces, spin–orbit coupling and localisation beyond the cell.", "structures found by": "Three supercells of different shapes each had 48 Hf and 144 Al sites. In each, 12 random Al atoms were taken out. Each cell was shaken and relaxed on the learned potential PET-MAD, and PBEsol then relaxed its atoms and its cell. The disorder is frozen in, and wasn't annealed. We didn't calculate whether the crystal would hold so much, or would hold it in this form, so a real film may instead have other defects, clusters or a second phase.", "our tests": "We compared about 680 of our results with about 3 defects for each 100 sites, in PBEsol, with the dilute limit by another method and program, which they needn't match exactly. In hosts with ample carriers, about 530 defects with no spin gave a median of 0.99 times that limit, with four fifths between 0.78 and 1.22 times, and all between 0.3 and 2.5. Another 70 weak scatterers, whose limit is under 5 µΩ·cm, gave 0.8 to 2.3 times, and 34 that were run with spin 0.2 to 1.9. In semimetals and other hosts with few carriers, 46 gave 0.1 to 3.3 times. That leaves out the cases that we call unresolved and ten whose guests lay in another place, and no larger amount was compared. The functionals share these errors, so their spread is no bound on them.", "lab check": "This method narrowly passed its lab check on crystals. r²SCAN (or PBEsol, for three with moments) was off by a factor of 1.32 on average, where our limit for passing is 1.35, against the measured residual resistivities of 21 crystals with 2 to 26% of vacancies or solutes. It gave 0.6 to 1.3 times the measured value, but 3.5 times for one nitride whose perfect crystal is unstable. It put in the right order all ten pairs that differ only in amount, and whose measured values differ by over 20%. None had interstitials or exchanged atoms, and none was of NiAl, TiN, Ru, Mo, Rh or Ir.", "results": {"r²SCAN": {"the residual resistivity, in µΩ·cm": 112, "the same from each cell alone, µΩ·cm": [114, 110, 111], "the same from η of 0.2 to 0.6 eV, µΩ·cm": 115, "the same for the perfect crystal, which should give zero, µΩ·cm": 1.1, "states at the Fermi level, per eV and atom": 0.42, "the perfect crystal's states there": 0.27}, "PBEsol": {"the residual resistivity, in µΩ·cm": 109, "the same from each cell alone, µΩ·cm": [112, 108, 106], "the same from η of 0.2 to 0.6 eV, µΩ·cm": 113, "the same for the perfect crystal, which should give zero, µΩ·cm": 1.4, "states at the Fermi level, per eV and atom": 0.46, "the perfect crystal's states there": 0.3}, "LDA": {"the residual resistivity, in µΩ·cm": 110, "the same from each cell alone, µΩ·cm": [114, 109, 107], "the same from η of 0.2 to 0.6 eV, µΩ·cm": 114, "the same for the perfect crystal, which should give zero, µΩ·cm": 1.4, "states at the Fermi level, per eV and atom": 0.47, "the perfect crystal's states there": 0.31}}, "the methods' range, as % of their mean": 3, "the resistivity over the number of defects for each 100 of all the sites, µΩ·cm": {"r²SCAN": 18, "PBEsol": 17, "LDA": 18}, "each element's rough share of the states at the Fermi level within the atoms' spheres, in r²SCAN, %": {"Hf": 78, "Al": 22}, "the relaxed cells, in PBEsol": {"density, g/cm³": 6.27, "the perfect crystal's density, g/cm³": 6.36, "swelling over the perfect crystal with as many sites, % by volume (unsure by 0.5 points or more)": -1.2, "the largest principal strain of any cell against the perfect crystal, at equal volumes, % (unsure by up to 2 points)": 1.3, "rms move of the atoms from their sites, Å": 0.12, "shortest and typical distance from an atom of the first element to the nearest of the second, Å": {"Hf–Hf": [3.01, 3.88], "Hf–Al": [2.73, 2.76], "Al–Al": [2.62, 2.75]}}, "the first cell": {"vectors, Å": [[-7.834, 7.791, -8.767], [3.943, 11.718, 8.772], [11.741, 3.913, -8.742]], "atoms, Å": [["Al", 3.91, 11.71, -13.1], ["Al", -5.88, 7.8, -6.57], ["Al", 3.92, 13.67, -15.29], ["Al", -1.93, 9.74, -8.83], ["Al", 5.84, 3.98, -2.18], ["Al", -3.89, 7.81, -4.49], ["Al", -1.94, 7.8, -6.59], ["Al", 9.78, 9.77, -8.73], ["Al", 0.01, 5.85, -2.21], ["Al", -1.94, 7.81, -2.2], ["Al", 0.04, 7.76, -4.39], ["Al", 1.98, 7.81, -6.56], ["Al", 0.01, 9.76, -6.58], ["Al", 1.98, 9.77, -8.88], ["Al", 3.95, 9.78, -10.92], ["Al", 2.06, 11.79, -10.88], ["Al", 3.94, 15.62, -13.09], ["Al", 1.97, 3.91, 2.19], ["Al", 11.76, 9.77, -6.55], ["Al", 1.96, 5.86, -0.01], ["Al", 3.9, 5.86, -2.2], ["Al", 1.96, 7.81, -2.2], ["Al", 3.92, 7.79, -4.37], ["Al", 5.9, 7.83, -6.55], ["Al", 3.94, 9.76, -6.56], ["Al", 5.89, 9.79, -8.8], ["Al", 7.84, 9.79, -10.92], ["Al", 5.88, 11.74, -10.93], ["Al", -3.89, 11.73, -4.46], ["Al", -1.93, 11.7, -6.59], ["Al", 3.93, 5.87, 2.17], ["Al", -1.95, 13.66, -8.74], ["Al", 0.01, 13.66, -10.93], ["Al", 5.86, 7.81, -2.18], ["Al", 7.85, 7.8, -4.36], ["Al", 9.8, 7.83, -6.54], ["Al", 7.84, 9.78, -6.55], ["Al", 2.0, 13.69, -8.62], ["Al", 3.95, 13.7, -10.9], ["Al", 1.99, 15.63, -10.91], ["Al", -1.95, 9.78, 0.0], ["Al", 0.01, 9.77, -2.19], ["Al", -1.95, 11.72, -2.2], ["Al", 0.0, 11.73, -4.38], ["Al", 1.94, 11.7, -6.56], ["Al", 0.0, 13.66, -6.57], ["Al", 11.79, 11.72, -4.35], ["Al", 1.98, 7.82, 2.19], ["Al", 0.01, 9.77, 2.21], ["Al", 1.96, 9.77, 0.02], ["Al", 3.91, 9.76, -2.2], ["Al", 1.96, 11.73, -2.19], ["Al", 3.91, 11.71, -4.38], ["Al", 5.9, 11.73, -6.52], ["Al", 5.87, 13.72, -8.66], ["Al", 7.84, 13.68, -10.93], ["Al", 5.88, 15.63, -10.93], ["Al", -3.91, 13.66, -2.17], ["Al", 5.9, 19.5, -10.9], ["Al", 5.9, 7.86, 2.19], ["Al", 3.96, 9.79, 2.19], ["Al", 5.86, 9.74, -0.02], ["Al", 7.86, 9.72, -2.19], ["Al", 7.85, 11.72, -4.23], ["Al", 9.8, 11.74, -6.54], ["Al", 7.82, 13.69, -6.5], ["Al", -0.02, 15.61, -4.39], ["Al", 1.95, 15.64, -6.54], ["Al", 7.92, 9.84, 2.15], ["Al", 9.78, 9.82, 0.09], ["Al", 3.94, 17.58, -10.92], ["Al", 9.82, 11.7, -2.17], ["Al", -1.97, 13.66, 0.03], ["Al", 0.0, 13.67, -2.18], ["Al", -1.97, 15.6, -2.18], ["Al", 11.78, 15.62, -4.35], ["Al", 1.98, 11.71, 2.21], ["Al", 0.01, 13.66, 2.24], ["Al", 1.97, 13.7, 0.03], ["Al", 3.88, 13.7, -2.16], ["Al", 1.97, 15.62, -2.16], ["Al", 3.93, 15.65, -4.42], ["Al", 5.87, 15.65, -6.49], ["Al", 3.85, 17.64, -6.5], ["Al", 5.9, 21.42, -8.71], ["Al", -3.89, 17.54, -2.18], ["Al", 13.74, 15.61, -2.15], ["Al", 3.96, 11.71, 4.37], ["Al", 5.99, 11.78, 2.15], ["Al", 3.92, 13.63, 2.18], ["Al", 5.83, 13.65, -0.09], ["Al", 7.86, 13.73, -2.18], ["Al", 5.9, 15.63, -2.15], ["Al", 7.83, 15.65, -4.34], ["Al", 9.8, 15.63, -6.52], ["Al", 7.84, 17.58, -6.48], ["Al", -1.93, 17.56, 0.05], ["Al", -0.02, 17.49, -2.13], ["Al", 5.83, 11.72, 6.63], ["Al", 0.07, 19.58, -3.84], ["Al", 9.78, 13.63, -0.11], ["Al", 11.78, 13.66, -2.16], ["Al", 9.8, 15.62, -2.14], ["Al", 3.7, 19.66, -4.6], ["Al", 5.91, 19.52, -6.5], ["Al", 3.99, 21.46, -6.56], ["Al", 7.84, 7.81, -13.01], ["Al", 1.97, 15.62, 2.2], ["Al", -3.91, 5.85, -6.57], ["Al", 3.95, 17.55, -2.14], ["Al", 2.02, 19.32, -2.03], ["Al", 9.78, 5.85, -8.71], ["Al", 0.01, 1.96, -2.2], ["Al", -1.95, 3.9, -2.18], ["Al", 0.0, 3.88, -4.52], ["Al", -0.03, 5.87, -6.57], ["Al", 1.97, 5.86, -8.59], ["Al", 7.83, 17.54, -2.11], ["Al", 1.96, 7.8, -10.9], ["Al", 7.82, 19.56, -4.24], ["Al", 9.8, 19.53, -6.5], ["Al", 7.85, 21.48, -6.49], ["Al", -5.89, 9.74, -8.66], ["Al", 3.83, 2.02, -2.08], ["Al", 1.95, 3.91, -2.2], ["Al", 4.26, 3.59, -4.54], ["Al", 5.94, 3.89, -6.56], ["Al", 4.0, 5.89, -6.56], ["Al", 5.86, 5.8, -8.79], ["Al", 11.79, 17.55, -2.13], ["Al", 1.95, 11.7, -15.26], ["Al", 7.85, 5.87, -6.55], ["Hf", 7.84, 23.4, -8.71], ["Hf", 9.05, 12.57, 2.49], ["Hf", -3.9, 7.8, -8.75], ["Hf", -1.95, 5.85, -4.38], ["Hf", 0.02, 7.8, -8.75], ["Hf", 1.88, 9.81, -13.03], ["Hf", -0.01, 3.91, 0.0], ["Hf", 2.06, 5.71, -4.45], ["Hf", 3.95, 7.82, -8.77], ["Hf", 5.88, 9.76, -13.08], ["Hf", -3.91, 11.69, -8.76], ["Hf", 5.92, 5.84, -4.37], ["Hf", 7.82, 7.8, -8.77], ["Hf", 1.95, 13.64, -13.11], ["Hf", -1.94, 9.76, -4.41], ["Hf", 0.01, 11.7, -8.8], ["Hf", 0.0, 7.82, 0.0], ["Hf", 1.96, 9.76, -4.38], ["Hf", 3.94, 11.75, -8.68], ["Hf", 5.9, 13.68, -13.14], ["Hf", -5.82, 13.69, -4.38], ["Hf", 3.9, 7.82, 0.01], ["Hf", 5.88, 9.76, -4.33], ["Hf", 7.84, 11.76, -8.72], ["Hf", 7.85, 7.82, 0.01], ["Hf", 9.82, 9.77, -4.36], ["Hf", -1.99, 13.7, -4.38], ["Hf", 0.0, 11.73, 0.01], ["Hf", 1.97, 13.69, -4.4], ["Hf", 3.97, 15.72, -8.69], ["Hf", 2.03, 9.72, 4.4], ["Hf", 3.91, 11.71, -0.04], ["Hf", 5.89, 13.66, -4.3], ["Hf", 7.8, 15.66, -8.71], ["Hf", 5.93, 9.81, 4.38], ["Hf", 7.79, 11.71, -0.11], ["Hf", 9.82, 13.68, -4.34], ["Hf", 3.94, 19.5, -8.69], ["Hf", 0.0, 15.61, 0.04], ["Hf", 1.91, 17.57, -4.35], ["Hf", 1.99, 13.65, 4.4], ["Hf", 3.92, 15.65, 0.06], ["Hf", 5.84, 17.64, -4.31], ["Hf", 7.83, 19.48, -8.7], ["Hf", 5.94, 13.67, 4.31], ["Hf", 7.8, 15.54, 0.17], ["Hf", 9.81, 17.6, -4.27], ["Hf", 11.79, 15.58, 0.06]]}, "run_times": ["relaxations with the learned potential PET-MAD, and not DFT, 4 runs (180 to 192 atoms): 17 to 29 s each on 4 vCPUs (Intel Xeon).", "PBEsol relaxation, in VASP, 7 runs (180 to 192 atoms): 427 to 3,630 s each on 32 vCPUs (AMD EPYC, Intel Xeon).", "r²SCAN single point with optical matrix elements, in VASP, 6 runs (180 to 192 atoms): 1,116 to 2,887 s each on 32 vCPUs (AMD EPYC).", "PBEsol single point with optical matrix elements, in VASP, 6 runs (180 to 192 atoms): 679 to 1,257 s each on 32 vCPUs (AMD EPYC, Intel Xeon).", "LDA single point with optical matrix elements, in VASP, 6 runs (180 to 192 atoms): 717 to 1,772 s each on 32 vCPUs (AMD EPYC, Intel Xeon)."]}